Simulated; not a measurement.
{"formula": "La10OSe14", "space_group": "I4_1/acd", "property": "relaxed structure and ground state", "method": {"name": "LDA", "program": "dft", "in_general": "The crystal is relaxed with density functional theory in a plane-wave PAW code, using LDA, the local density approximation, with spin. DFT starts from a learned potential's guess (PET-MAD or PET-OMat) where that lies near the starting structure, and from the starting structure too where the guess goes far. A few collinear magnetic orders are tried wherever a moment survives, and the relaxation keeps the starting symmetry unless such an order lowers it. All this is at 0 K, for perfectly ordered crystals, without zero-point energy, spin–orbit coupling, a Hubbard U or long-range dispersion forces.", "caveats": ["Its PAW files were made for PBE, and in tests two programs' LDA formation energies typically differed by 0.01 eV per atom, and by 0.02 in oxides."]}, "structure": {"origin_choice": 2, "cell": {"a": 15.635, "c": 20.646}, "sites": [["La", "16f", 0.133, 0.383, 0.125], ["La", "32g", 0.004, 0.3793, 0.3099], ["La", "32g", 0.1309, 0.0265, 0.0474], ["O", "8a", 0, 0.25, 0.375], ["Se", "16e", 0.3573, 0, 0.25], ["Se", "32g", 0.0209, 0.119, 0.5009], ["Se", "32g", 0.0394, 0.0713, 0.1719], ["Se", "32g", 0.1589, 0.0697, 0.9078]], "relaxed_in": "LDA", "starting_structure": "a measured one from the Crystallography Open Database", "before_relaxation": {"space_group": "I4_1/acd", "origin_choice": 2, "cell": {"a": 15.92, "c": 21.065}, "sites": [["La", "16f", 0.1333, 0.3833, 0.125], ["La", "32g", 0.0043, 0.3796, 0.3096], ["La", "32g", 0.13, 0.0269, 0.0472], ["O", "8a", 0, 0.25, 0.375], ["Se", "16e", 0.3552, 0, 0.25], ["Se", "32g", 0.0219, 0.1187, 0.5012], ["Se", "32g", 0.0391, 0.071, 0.1717], ["Se", "32g", 0.1578, 0.0705, 0.9073]]}}, "values": {"volume_Å3_per_atom": 25.23, "density_g_per_cm3": 6.61, "formation_energy_eV_per_atom": -2.191, "band_gap_eV": 1.39, "least_direct_gap_eV": 1.43, "magnetic_order": "none"}, "measured": ["The calculation began from the structure of COD 1508488 (Weber et al., Crystals, 2012, doi:10.3390/cryst2031136)."], "notes_on_the_results": {"notes": ["Relaxed La₁₀OSe₁₄: space group I4_1/acd, 100 atoms in the primitive cell, 25.23 Å³ per atom, 6.61 g/cm³", "Neighbours: La1 has 8 Se at 2.95 to 3.17 Å. La2 has 1 O at 2.43 Å and 7 Se at 2.90 to 3.40 Å [1 more Se at 3.96 Å]. La3 has 8 Se (7 at 2.94 to 3.04 and 1 at 3.48 Å) and 1 La at 3.80 Å. O has 4 La at 2.43 Å. Se1 has 6 La (2 at 2.97, 2 at 3.13 and 2 at 3.17 Å). Se2 has 5 La at 2.90 to 3.40 Å. Se3 has 5 La at 2.95 to 3.10 Å. Se4 has 6 La at 2.99 to 3.48 Å.", "Formation energy: −2.191 eV per atom, from double hcp La (space group P6_3/mmc), O₂ molecules and trigonal Se (space group P3_121).", "Magnetism: no moments survive from a start with parallel spins.", "Band gap (LDA): 1.39 eV, indirect, from Γ to a point near k = (0, 0, 0.33). At their nearest, the two edges' k-points lie 0.10 Å⁻¹ apart. The least direct gap is 1.43 eV, at Γ. Here k is in the reciprocal axes of the conventional cell."]}, "run_times": {"this_calculation": ["The learned potential PET-MAD, first guess at the structure, which DFT may not use (100 atoms): 20 s on 4 vCPUs (AMD EPYC).", "LDA single point, 2 runs (100 atoms): 55 s (16 k-points) and 93 s (4 k-points, spin-polarised) on 16 vCPUs.", "LDA relaxation (100 atoms, 4 k-points, 5 steps): 67 s on 16 vCPUs (Intel Xeon).", "LDA single point with band energies, 2 runs (100 atoms, 4 k-points): 68 s (bands at 9 k-points) and 4.5 min (bands at 25 k-points) on 16 vCPUs.", "Together these used 2.5 vCPU-hours."]}}